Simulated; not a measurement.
{"material": "AlN with Sc on 25% of the cation sites, with the dopants filling whole columns along c, stress-free", "wanted": "its permittivity, stiffness and piezoelectric constants", "series": ["AlN with 12 Sc on cation sites, in a cell of 48 formula units, stress-free: the dopants' arrangement changes", "AlN with n Sc on cation sites, in a cell of 48 formula units, with the dopants filling whole columns along c, stress-free: the number n changes", "AlN with 12 X on cation sites, in a cell of 48 formula units, with the dopants filling whole columns along c, stress-free: the element X changes"], "method": "Plane-wave PAW DFT in our DFT code, at 0 K, in a neutral periodic cell of 48 formula units, Al36Sc12N48, with a smooth cutoff centred at 570 eV (510 in HSE06). Structures were searched with the learned potential PET-MAD, and relaxed on the forces of r²SCAN+rVV10. The cell's a and c are relaxed, and it keeps its hexagonal shape. Values in r²SCAN, PBEsol, LDA and HSE06 are each relaxed again in that functional, on its own lattice. Gaps are between the last filled and the first empty level on four k-points that include Γ, after a search for lower electronic states. Optical permittivities and Born charges are by perturbation theory, on k-points that our DFT code refines. The ions' harmonic response, the stiffness and the Berry phases are by finite differences on the k-point (¼, ¼, ¼), and in HSE06 on those four points.", "definitions": "Permittivities are relative and at fixed strain, stiffnesses are at fixed field, and piezoelectric constants are the proper ones. All are those of one domain, with no part from moving walls, hopping defects or a change of phase. Axis 3 is c, from a cation to the anion that it bonds along c, and the tensors are averaged about it. d33f = e33/C33 and e31f = e31 − e33·C13/C33 are a clamped film's, kt² = e33²/(e33² + ε₀·ε33·C33), and the sound speed is the longitudinal one at open circuit. The effective polar frequency is that at which one vibration with all the Born charges' strength would give the ions' part of the permittivity. The shifts are means along axis 3, for a field or a strain along it, and linearity is tested only there. Coordinations are Hoppe's effective ones.", "known_errors": ["Mean errors of r²SCAN+rVV10 against measurements at room temperature, with marks that were set beforehand: undoped wurtzites' stiffness, 5% on 15 values (mark 10%); undoped wurtzites' piezoelectric constants, 17% on 6 values (mark 20%); undoped wurtzites' static permittivity, 8% on 5 values (mark 15%); AlScN's stiffness, 5% on 14 values (mark 10%) and 8% on 6 changes with doping (mark 50%); AlScN's piezoelectric constants e, 10% on 11 values (mark 20%) and 22% on 2 changes with doping (mark 50%); AlScN's piezoelectric constants d, 13% on 7 values (mark 30%); d33 in wurtzite alloys other than AlScN, 57% on 4 values (mark 30%), which misses; their gain in d33, 37% on 6 changes with doping (mark 50%); AlN alloys' coupling, 36% on 7 values (mark 30%) and 65% on 2 changes with doping (mark 50%), which misses; AlN alloys' sound speed, 6% on 5 values (mark 7%) and 20% on 3 changes with doping (mark 50%); AlN alloys' static permittivity, 19% on 8 values (mark 20%); wurtzites' optical permittivity, 12% on 11 values (mark 10%) and 37% on 5 changes with doping (mark 50%), which misses.", "For AlN and its alloys alone, the sizes were off by these amounts: static permittivity −35 to +15% (9 values); constants e −13 to +24% (14 values); constants d −22 to +28% (9 values); coupling −4 to +94% (7 values); stiffness −16 to +14% (19 values); optical permittivity −6 to −3% (3 values).", "Most alloys' measured values are films' or resonators', and laboratories differ by up to about half, so that error may not all be the method's. Strained films, GaN's piezoelectric constants and hosts other than AlN, GaN and ZnO weren't checked against measurements.", "Against denser k-meshes, in three alloys, the semilocal permittivities, stiffnesses and e33 moved by 0.2% at most, and the shears' e by under 2%.", "In 8 polar cells VASP, along our DFT code's patterns of shifts, differed on average by 12.6% in the ions' part of ε33, 1.2% in e33 and 0.3% in C33.", "In 12 nitride alloys, the standard deviation between two or three quasi-random arrangements was 0 to 8% in e33, 1 to 12% in d33f and 0 to 5% in ε33."], "phases": {"wurtzite": {"static_permittivity_33": {"r²SCAN+rVV10": 11.77, "r²SCAN": 11.8, "PBEsol": 12.54, "LDA": 12.29, "HSE06": 11.67}, "static_permittivity_11": {"r²SCAN+rVV10": 9.1, "r²SCAN": 9.14, "PBEsol": 9.64, "LDA": 9.44, "HSE06": 8.94}, "optical_permittivity_33": {"r²SCAN+rVV10": 4.98, "r²SCAN": 4.97, "PBEsol": 5.45, "LDA": 5.39, "HSE06": 4.77}, "optical_permittivity_11": {"r²SCAN+rVV10": 4.81, "r²SCAN": 4.79, "PBEsol": 5.22, "LDA": 5.16, "HSE06": 4.61}, "e33_C_per_m2": {"r²SCAN+rVV10": 2.21, "r²SCAN": 2.13, "PBEsol": 2.3, "LDA": 2.41, "HSE06": 2.23}, "e31_C_per_m2": {"r²SCAN+rVV10": -0.72, "r²SCAN": -0.69, "PBEsol": -0.74, "LDA": -0.77, "HSE06": -0.71}, "e15_C_per_m2": {"r²SCAN+rVV10": -0.28, "r²SCAN": -0.26, "PBEsol": -0.29, "LDA": -0.31, "HSE06": -0.27}, "d33_pm_per_V": {"r²SCAN+rVV10": 13.3, "r²SCAN": 12.5, "PBEsol": 16.1, "LDA": 16.7, "HSE06": 13.6}, "d31_pm_per_V": {"r²SCAN+rVV10": -5.0, "r²SCAN": -4.7, "PBEsol": -6.0, "LDA": -6.2, "HSE06": -5.0}, "d15_pm_per_V": {"r²SCAN+rVV10": -2.6, "r²SCAN": -2.5, "PBEsol": -2.9, "LDA": -3.0, "HSE06": -2.5}, "d33f_pm_per_V": {"r²SCAN+rVV10": 8.44, "r²SCAN": 8.12, "PBEsol": 9.72, "LDA": 9.91, "HSE06": 8.62}, "e31f_C_per_m2": {"r²SCAN+rVV10": -1.79, "r²SCAN": -1.69, "PBEsol": -1.96, "LDA": -2.1, "HSE06": -1.81}, "thickness_coupling_kt2_percent": {"r²SCAN+rVV10": 15.2, "r²SCAN": 14.2, "PBEsol": 16.7, "LDA": 18.0, "HSE06": 15.7}, "C33_GPa": {"r²SCAN+rVV10": 261, "r²SCAN": 263, "PBEsol": 236, "LDA": 243, "HSE06": 258}, "C11_GPa": {"r²SCAN+rVV10": 332, "r²SCAN": 331, "PBEsol": 312, "LDA": 327, "HSE06": 333}, "C12_GPa": {"r²SCAN+rVV10": 152, "r²SCAN": 148, "PBEsol": 148, "LDA": 157, "HSE06": 151}, "C13_GPa": {"r²SCAN+rVV10": 127, "r²SCAN": 124, "PBEsol": 126, "LDA": 134, "HSE06": 127}, "C44_GPa": {"r²SCAN+rVV10": 107, "r²SCAN": 107, "PBEsol": 99, "LDA": 103, "HSE06": 109}, "sound_speed_along_c_km_per_s": {"r²SCAN+rVV10": 9.56, "r²SCAN": 9.56, "PBEsol": 9.2, "LDA": 9.29, "HSE06": 9.54}, "gap_eV": {"r²SCAN+rVV10": 3.85, "r²SCAN": 3.87, "PBEsol": 3.39, "LDA": 3.36, "HSE06": 4.78}, "lattice_constants_A": {"r²SCAN+rVV10": [3.22, 4.999], "r²SCAN": [3.223, 5.011], "PBEsol": [3.226, 4.994], "LDA": [3.201, 4.947], "HSE06": [3.221, 4.996]}, "what_explains_them_in_r²SCAN+rVV10": {"c_over_a": 1.553, "mean_u": 0.3909, "least_and_most_buckling_of_a_column_A": [0.33, 0.63], "volume_per_cation_site_A3": 22.44, "density_g_per_cm3": 3.365, "by_element": {"Al": {"coordination": 4.0, "bond_A": 1.9, "bader_charge_e": 2.5, "born_charge_11_33_e": [2.61, 2.67], "shift_against_N_pm_per_MV_per_cm": 0.24, "shift_against_N_pm_per_percent_of_strain": 1.09}, "Sc": {"coordination": 4.0, "bond_A": 2.075, "bader_charge_e": 1.89, "born_charge_11_33_e": [3.02, 3.31], "shift_against_N_pm_per_MV_per_cm": 0.42, "shift_against_N_pm_per_percent_of_strain": 1.93}, "N": {"coordination": 3.8, "bond_A": 1.929, "bader_charge_e": -2.34, "born_charge_11_33_e": [-2.72, -2.83]}}, "largest_shear_stress_that_the_held_shape_leaves_GPa": 0.4, "effective_polar_frequency_11_33_per_cm": [628, 519], "ions'_part_of_the_permittivity_33": {"linear": 6.79, "between fields of ±1 MV/cm": 6.78}, "with_the_ions_clamped": {"e33_C_per_m2": -0.48, "C33_GPa": 391}, "ions'_part_of_e33_C_per_m2": {"linear": 2.68, "between strains of ±0.5%": 2.69}}}}, "changes": {"from": "AlN with Sc on 25% of the cation sites, stress-free", "the wurtzite phase's static permittivity along c": {"r²SCAN+rVV10": -0.2, "r²SCAN": -0.18, "PBEsol": -0.26, "LDA": -0.29, "HSE06": -0.19, "methods_agree_on_the_sign": "yes"}, "the wurtzite phase's e33, in C/m²": {"r²SCAN+rVV10": -0.04, "r²SCAN": -0.04, "PBEsol": -0.06, "LDA": -0.08, "HSE06": -0.04, "methods_agree_on_the_sign": "yes"}, "the wurtzite phase's d33 with its plane clamped, in pm/V": {"r²SCAN+rVV10": -0.62, "r²SCAN": -0.54, "PBEsol": -0.83, "LDA": -0.93, "HSE06": -0.58, "methods_agree_on_the_sign": "yes"}, "the wurtzite phase's thickness coupling kt², in %": {"r²SCAN+rVV10": -0.9, "r²SCAN": -0.8, "PBEsol": -1.3, "LDA": -1.5, "HSE06": -0.9, "methods_agree_on_the_sign": "yes"}, "the wurtzite phase's C33, in GPa": {"r²SCAN+rVV10": 13, "r²SCAN": 12, "PBEsol": 12, "LDA": 13, "HSE06": 12, "methods_agree_on_the_sign": "yes"}}, "r²SCAN+rVV10_structure_of_the_wurtzite_phase": {"cell_A": [[9.66, 0.0, 0.0], [0.0, 11.154, 0.0], [0.0, 0.0, 9.999]], "fractional_positions": {"Al": "0.9944 0.0005 0.0013; 0.1590 0.2499 0.0000; 0.9993 0.1625 0.2507; 0.1605 0.4127 0.2516; 0.9944 0.0005 0.5013; 0.1590 0.2499 0.5000; 0.9993 0.1625 0.7507; 0.1605 0.4127 0.7516; 0.9988 0.5028 0.0019; 0.1568 0.7555 0.0018; 0.0025 0.6720 0.2505; 0.1576 0.9205 0.2517; 0.9988 0.5028 0.5019; 0.1568 0.7555 0.5018; 0.0025 0.6720 0.7505; 0.1576 0.9205 0.7517; 0.5048 0.2420 0.0015; 0.3283 0.1671 0.2509; 0.5048 0.2420 0.5015; 0.3283 0.1671 0.7509; 0.5042 0.7571 0.0025; 0.5038 0.9242 0.2517; 0.5042 0.7571 0.5025; 0.5038 0.9242 0.7517; 0.6729 0.9979 0.0011; 0.8328 0.2436 0.0016; 0.6692 0.1558 0.2503; 0.6729 0.9979 0.5011; 0.8328 0.2436 0.5016; 0.6692 0.1558 0.7503; 0.6724 0.4992 0.0049; 0.8387 0.7537 0.0020; 0.8380 0.9199 0.2507; 0.6724 0.4992 0.5049; 0.8387 0.7537 0.5020; 0.8380 0.9199 0.7507", "Sc": "0.3311 0.0007 0.9939; 0.5041 0.4036 0.2470; 0.3311 0.0007 0.4939; 0.5041 0.4036 0.7470; 0.3289 0.4968 0.9952; 0.3281 0.6755 0.2441; 0.3289 0.4968 0.4952; 0.3281 0.6755 0.7441; 0.8427 0.4116 0.2468; 0.8427 0.4116 0.7468; 0.6712 0.6750 0.2465; 0.6712 0.6750 0.7465", "N": "0.9989 0.0031 0.1914; 0.1614 0.2484 0.1916; 0.9980 0.1637 0.4417; 0.1475 0.4096 0.4397; 0.9989 0.0031 0.6914; 0.1614 0.2484 0.6916; 0.9980 0.1637 0.9417; 0.1475 0.4096 0.9397; 0.0143 0.5110 0.1899; 0.1522 0.7629 0.1897; 0.9985 0.6661 0.4412; 0.1491 0.9145 0.4405; 0.0143 0.5110 0.6899; 0.1521 0.7629 0.6897; 0.9985 0.6661 0.9412; 0.1491 0.9145 0.9405; 0.3284 0.0006 0.2104; 0.5013 0.2252 0.1893; 0.3302 0.1823 0.4403; 0.5148 0.4077 0.4596; 0.3284 0.0006 0.7104; 0.5013 0.2252 0.6893; 0.3302 0.1823 0.9403; 0.5148 0.4077 0.9596; 0.3241 0.4920 0.2077; 0.4998 0.7683 0.1891; 0.3312 0.6821 0.4587; 0.5150 0.9162 0.4400; 0.3241 0.4920 0.7077; 0.4998 0.7683 0.6891; 0.3312 0.6821 0.9587; 0.5150 0.9162 0.9400; 0.6715 0.9958 0.1916; 0.8325 0.2325 0.1907; 0.6691 0.1616 0.4412; 0.8358 0.4133 0.4607; 0.6715 0.9958 0.6916; 0.8325 0.2325 0.6907; 0.6691 0.1616 0.9412; 0.8358 0.4133 0.9607; 0.6710 0.5003 0.1927; 0.8494 0.7605 0.1903; 0.6696 0.6675 0.4607; 0.8344 0.9169 0.4417; 0.6710 0.5003 0.6927; 0.8494 0.7605 0.6903; 0.6696 0.6675 0.9607; 0.8344 0.9169 0.9417"}}, "run_times": ["one phase's search with PET-MAD, and its r²SCAN+rVV10 relaxations in our DFT code, 2 runs (96 atoms): 132 to 250 s each on 8 vCPUs (AMD EPYC).", "r²SCAN+rVV10 relaxations and responses to fields and strains, for 1 phase, in our DFT code (96 atoms): 725 s on 16 vCPUs (AMD EPYC).", "the phases relaxed again in r²SCAN, in our DFT code, with steps from PET-MAD (96 atoms): 44 s on 8 vCPUs (AMD EPYC).", "r²SCAN relaxations and responses to fields and strains, for 1 phase, in our DFT code (96 atoms): 434 s on 16 vCPUs (AMD EPYC).", "the phases relaxed again in PBEsol, in our DFT code, with steps from PET-MAD (96 atoms): 46 s on 8 vCPUs (AMD EPYC).", "PBEsol relaxations and responses to fields and strains, for 1 phase, in our DFT code (96 atoms): 336 s on 16 vCPUs (AMD EPYC).", "the phases relaxed again in LDA, in our DFT code, with steps from PET-MAD (96 atoms): 57 s on 8 vCPUs (AMD EPYC).", "LDA relaxations and responses to fields and strains, for 1 phase, in our DFT code (96 atoms): 280 s on 16 vCPUs (AMD EPYC).", "HSE06 relaxations and responses to fields and strains, for 1 phase, in our DFT code (96 atoms): 126 s on one H200."]}